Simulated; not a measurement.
{"formula": "Y8BSe3S4", "space_group": "R-3m", "property": "Bader charges", "method": {"name": "r²SCAN, with Bader's analysis of the density", "program": "our DFT code", "known_error": "In our tests on over 100 crystals, our DFT code's and VASP's mean charges of an element differed by 0.01 e in the median, and by about 0.3 e at most, in perchlorates, where our DFT code's match a calculation with all the electrons."}, "notes": ["Sites are numbered by element in the order of the structure's list, and are given only where an element's atoms differ by 0.05 e or more.", "A Bader charge is not an oxidation state: in a salt it's usually smaller, and in an alloy it also counts how the atoms share the space.", "Our own script averages the atoms' charges, and gives any maximum of the density on a bond between two like atoms of a non-metal or metalloid to those atoms.", "Electrons between the atoms, as in an electride, count as an atom's unless the density has a maximum there."], "values": {"mean_charges_e": {"Y": 1.74, "B": -2.54, "Se": -1.56, "S": -1.66}, "charges_of_unlike_sites_e": {"S1": -1.52, "S2": -1.71}, "mean_basin_volumes_Å3": {"Y": 15.6, "B": 25.7, "Se": 30.6, "S": 28.1}}, "structure": {"cell": {"a": 7.976, "c": 19.314}, "sites": [["Y", "6c", 0, 0, 0.2436], ["Y", "18h", 0.152, 0.848, 0.0805], ["B", "3a", 0, 0, 0], ["Se", "9e", 0.5, 0, 0], ["S", "3b", 0, 0, 0.5], ["S", "9d", 0.5, 0, 0.5]], "relaxed_in": "r²SCAN", "starting_structure": "a calculated one from the Alexandria database"}, "ground_state": {"method": "r²SCAN", "program": "our DFT code", "energy_above_hull_meV_per_atom": 22, "magnetic_order": "none"}, "run_times": {"this_property": ["Our DFT code, r²SCAN single point with Bader charges (16 atoms, 676 k-points): 16 s on 16 vCPUs (AMD EPYC)."]}}